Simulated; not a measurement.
{"fragment": "C2H5", "formula": "C2H5", "covered_by": "(Cp)*, 4 in the cell, or 2.3 a nm²", "abbreviations": {"Cp": "cyclopentadienyl, C5H5"}, "face": "Mo(110)", "about": "Part of a network of reactions for the thermal atomic layer deposition of Mo on itself. The slab was cut from the crystal at rev-vdW-DF2's lattice (a = 3.149 Å), and is 6.7 Å thick, with its lowest 50% of atoms held. In rev-vdW-DF2's tests of this slab with Cl, CO and an adatom, a finer k-mesh than the energies' moved an energy of adsorption by up to 0.03 eV (1.5%), a wider cell (where the site was the same) by 0.02 eV (0.8%), and more held layers by 0.02 eV (0.9%), where the percentages are of those energies' mean size. ", "method": "Plane-wave PAW DFT in our DFT code. rev-vdW-DF2 made the structures and vibrations, from starts that learned potentials proposed, and r²SCAN+rVV10, optB88-vdW and RPBE are single points on those structures. optB88-vdW is close kin to rev-vdW-DF2, so their agreement shows little. RPBE has no dispersion, so it binds large fragments too weakly, to the slab and to each other. A star marks what is adsorbed. Energies are electronic, with no zero-point energy unless they say so. PET-MAD ran with D3 dispersion. The slab is Mo100, with its lowest 50 atoms held, in a cell of 1.75 nm² by 22.5 Å, with a dipole correction. Its k-mesh is 2×2 shifted for structures and 3×3 for energies, which are extrapolated from a Gaussian smearing of 0.2 eV. Each energy had a search for lower electronic states. rev-vdW-DF2's also tested for a magnet, and the other methods have spin only where it found one. In a bond or a structure the slab's atoms are marked (s) and the layer's (l), and z is from the slab's highest atom under the layer alone. Atoms count as bonded within 1.22 times the sum of their covalent radii plus 0.1 Å, and hollows of different stacking aren't told apart. Wavenumbers are with the slab held still, so by the reduced mass the stretch of a bond to one of its atoms is too low, by up to about half where that atom is much the lighter. The layer is held still too, so the stretch of a heavy atom's bond to one of its light atoms can be several times too low. The layer's copies are spectators, and whatever the equation names is added to them. Every structure has that same count, which stay whole on the slab but are arranged anew, and its energy is taken against the layer alone, as its own search arranged it, which needn't be the lowest way. What is added can squeeze the spectators into the rest of a small cell, which can cost more than on a wide face at this coverage. Only a metal atom that is added, bare or in a complex, may bond to spectators, and not if one of its ligands is their like. Any other bond to one counts as another species, and so as another step. Whether such a layer would form, or last at a process's temperature, isn't tested here.", "the_layer_alone_in_rev-vdW-DF2": {"copies_by_their_bonds": {"C to 1 Mo; C to 2 Mo (×4)": 4}}, "known_errors": ["Against 9 binding energies of H, O and small molecules on Ru, Rh and Ir, derived from measurements, the mean absolute error was 0.33 eV (29% of the mean size) in rev-vdW-DF2, 0.49 (43%) in r²SCAN+rVV10, 0.33 (29%) in optB88-vdW and 0.29 (25%) in RPBE. In rev-vdW-DF2, all of them were too strong. RPBE's error is mostly that of NH₃ and two alkanes, which it binds too weakly or not at all. In rev-vdW-DF2, 7 differences between them of over 0.2 eV (0.61 on average) were 25% off, and 100% had the right sign. So rev-vdW-DF2 missed our pass mark (0.2 eV and 25%, with differences under 50% off and 85% right in sign). Trends between faces are barely tested. No measured case had a halogen, a precursor or a large ligand, or was on Mo or a compound.", "That check is of clean faces. Among spectators only two values were checked, water's binding among O on Ru and CO's barrier to burning among O on Rh (with 0.44 of a layer, against the measured 0.5), and the mean absolute error was 0.18 eV (20% of the mean size) in rev-vdW-DF2, 0.33 (37%) in r²SCAN+rVV10, 0.18 (21%) in optB88-vdW and 0.27 (30%) in RPBE. These are too few for a pass.", "A lower arrangement may exist. A fragment that is no step's reactant has seldom had such a start.", "Of 161 random states and tops on covered faces, a search twice as long from another seed found one lower by over 0.1 eV for 29 (18%), by 1.12 eV at most, and only a higher one for 25. It found one for 1 of the 2 that had none.", "In 14 random cases with no spin in the narrower cells, VASP's r²SCAN+rVV10 gave the saddles' heights over their two ends within 0.008 eV of this program's on average (1.0% of their mean size), and 0.04 eV at worst."], "search": "The learned potential PET-MAD relaxed 73 starts, and then 32 changes to the lowest. Some were set aside, as a spectator broke up (12 starts); it bonded to a spectator (8 starts); it broke up (3 starts). Another learned potential relaxed the lowest again. DFT relaxed 4 of the proposed structures.", "reaction": "2 CH4(g) → C2H5* + 1.5 H2(g)", "its_energy_eV": {"covered": {"rev-vdW-DF2": 0.52, "r²SCAN+rVV10": 0.52, "optB88-vdW": 0.57, "RPBE": 1.74, "range": "1.22 eV, 146% of their mean size (0.05 eV without RPBE)", "signs": "agree"}, "clean": {"rev-vdW-DF2": 0.4, "r²SCAN+rVV10": 0.38, "optB88-vdW": 0.49, "RPBE": 1.32}}, "rise_from_the_clean_face_eV": {"rev-vdW-DF2": 0.11, "r²SCAN+rVV10": 0.14, "optB88-vdW": 0.08, "RPBE": 0.42, "range": "0.34 eV, 181% of their mean size (0.06 eV without RPBE)", "signs": "agree"}, "in_rev-vdW-DF2": {"bonded": "C to 3 Mo; H to 1 Mo (×2); C to 1 Mo", "bonded_on_the_clean_face": "C to 3 Mo; H to 1 Mo (×3); C to 1 Mo", "bonds_to_the_slab_Å": {"C1–Mo(s)": [2.26, 2.46, 2.5], "H2–Mo(s)": [2.13], "C4–Mo(s)": [2.55], "H7–Mo(s)": [2.08]}, "own_bonds_Å": {"C1–H2": 1.14, "C1–H3": 1.13, "C1–C4": 1.52, "C4–H5": 1.1, "C4–H6": 1.1, "C4–H7": 1.16}, "bader_charge_e": -0.55, "bader_charges_e": {"C1": -0.43, "H2": -0.04, "H3": -0.03, "C4": -0.03, "H5": 0.02, "H6": 0.02, "H7": -0.05}, "work_function_eV": {"the_layer_alone": 3.47, "with_it": 3.42}, "wavenumbers_cm-1": "146 165 236 260 291 398 631 916 951 1013 1128 1167 1271 1312 1381 1509 2333 2520 2591 2947 3009", "to_the_nearest_spectators_Å": ["H5–H(l) 2.08", "H2–H(l) 2.46", "H7–H(l) 2.46"], "structure_Å": "C1 0.00 0.00 1.68; H2 1.05 0.37 1.92; H3 0.03 -1.09 1.98; C4 -1.00 0.76 2.53; H5 -1.51 0.12 3.27; H6 -0.55 1.63 3.03; H7 -1.88 1.22 1.93; Mo(s) 1.46 0.79 -0.13; Mo(s) -1.26 0.83 -0.01; Mo(s) -0.28 -1.73 -0.11; H(l) -3.16 -1.03 2.72; H(l) 2.98 -1.05 2.49; H(l) -3.70 2.77 2.54"}, "notes": ["Some of the clean face's values are from a cell of another width."], "run_times": ["a search for a fragment's layers with the learned potential PET-MAD (190 atoms): 2,971 s on 16 vCPUs (AMD EPYC).", "anneals by molecular dynamics, and relaxations with a learned potential, and not DFT (140 atoms): 164 s on one shared H100.", "relaxations with a learned potential, and not DFT, 2 runs (140 to 147 atoms): 1 to 3 s each on one shared H100.", "rev-vdW-DF2 relaxation of a slab in our DFT code, 8 runs (140 to 147 atoms): 162 to 758 s each on 16 vCPUs (AMD EPYC, Intel Xeon).", "rev-vdW-DF2 single point on a slab in our DFT code, with a search for lower electronic states, 4 runs (140 to 147 atoms): 57 to 628 s each on 16 vCPUs (AMD EPYC).", "a search for a fragment's poses with the learned potential PET-MAD (107 atoms): 189 s on 16 vCPUs (AMD EPYC).", "a search for a fragment's poses among spectators with the learned potential PET-MAD (147 atoms): 572 s on 16 vCPUs (AMD EPYC).", "r²SCAN+rVV10 single point on a slab in our DFT code, with a search for lower electronic states, 2 runs (140 to 147 atoms): 250 to 674 s each on 16 vCPUs (AMD EPYC, Intel Xeon).", "optB88-vdW single point on a slab in our DFT code, with a search for lower electronic states, 2 runs (140 to 147 atoms): 97 to 139 s each on 16 vCPUs (AMD EPYC).", "RPBE single point on a slab in our DFT code, with a search for lower electronic states, 2 runs (140 to 147 atoms): 93 to 165 s each on 16 vCPUs (AMD EPYC, Intel Xeon).", "rev-vdW-DF2 force constants of an adsorbate by finite differences in our DFT code, 2 runs (147 atoms): 599 to 1,090 s each on 16 vCPUs (AMD EPYC)."]}